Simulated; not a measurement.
{"formula": "MnNi5", "space_group": "P-62m", "property": "orbital make-up of the electronic states", "method": {"name": "r²SCAN, with Löwdin's projections of the states", "program": "our DFT code", "known_error": "In our tests on 61 crystals, our DFT code and VASP agreed within 0.05 eV on a centre and 1 point on a share nine times in ten, but another choice of orbitals often changes a share by 10 to 60% of itself, and typically moves a centre by 0.1 eV, or by 0.3 for an early metal's d and 0.7 for a metal's p."}, "notes": ["Our DFT code projects the states on free atoms' orbitals, made orthogonal by Löwdin's method, and our own script averages over energy, so counts and shares are approximate.", "A shell's centre is the mean energy of the middle 80% of its filled states, over all its element's atoms, and its marks are the means around their 10% and 90% points. Its count includes its share of the bonds, so a formally empty shell has one too.", "Energies are from the Fermi level, and states are counted down to −12 eV. A shell may have gaps between its marks, so its centre is a mean and needn't be a level. Weight in a distant band can pull a mark far out, and the centre too.", "Densities of states are of both spins, and are converged to about 5%, except beside narrow peaks and in dips. Those at the Fermi level are averaged over about 0.1 eV, so beside a steep edge they take in its tail.", "The rest of the states lies in shells that aren't named, such as most elements' outer s, or in no orbital, as between the atoms. Most metals' empty p shells aren't projected on, so their neighbours' counts and shares take in part of that weight.", "The remaining notes are on the crystal's structure and ground state.", "r²SCAN can give a metal moments that are too large, or that the real one lacks, and can choose the wrong order."], "caution": "The crystal's structure or ground state is in some doubt; see the notes after the results.", "structure": {"cell": {"a": 4.34, "c": 4.039}, "sites": [["Mn", "1a", 0, 0, 0], ["Ni", "2c", "1/3", "2/3", 0], ["Ni", "3g", 0.3466, 0, 0.5]], "relaxed_in": "r²SCAN", "starting_structure": "a calculated one from the Alexandria database"}, "values": {"filled_shells": {"Mn 3d": {"electrons_per_atom": 5.7, "centre_eV": -2.59, "lower_mark_eV": -4.7, "upper_mark_eV": -0.8}, "Ni 3d": {"electrons_per_atom": 8.8, "centre_eV": -2.2, "lower_mark_eV": -4.1, "upper_mark_eV": -0.7}}, "states_at_the_fermi_level_per_eV_per_atom": 0.93, "mean_states_per_eV_per_atom_in_ranges_from_the_fermi_level": {"−1.5 to 0 eV": 1.97, "−0.3 to 0 eV": 1.1, "0 to 0.3 eV": 0.83, "0 to 1.5 eV": 0.6}, "shares_at_the_fermi_level_percent": {"Ni 3d": 85, "Mn 3d": 5, "the rest": 10}, "states_at_the_fermi_level_per_eV_per_atom_of_its_element": {"Mn 3d": 0.26, "Ni 3d": 0.96}}, "ground_state": {"method": "r²SCAN", "program": "our DFT code", "energy_above_hull_meV_per_atom": 61, "magnetic_order": "ferromagnetic"}, "notes_on_the_results": {"notes": ["Within 1.5 eV of the Fermi level the density of states, per eV and atom and averaged over about 0.1 eV, is highest (3.23) at −1.10 eV. Within 1.5 eV of the Fermi level it is lowest (0.34) at +1.45 eV.", "The remaining notes are on the crystal's structure and ground state.", "Another structure of this formula, one from Alexandria in space group Cmmm, lies 55 meV per atom below the crystal."]}, "run_times": {"this_property": ["Our DFT code, r²SCAN single point with density of states (6 atoms, 900 k-points, 5,184-point k-mesh for the density of states, spin-polarised): 42 s on 16 vCPUs (AMD EPYC)."]}}